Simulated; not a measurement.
{"formula": "PbS", "space_group": "Fm-3m", "property": "a dopant's or impurity's charge states, levels and formation energy", "of": {"defect": "Sn on S's site"}, "series": ["Guests on S's site in PbS (Fm-3m)", "Sn on S's site in different crystals"], "results": {"r²SCAN+rVV10": {"method": {"name": "r²SCAN+rVV10 supercell at one k-point, searched from several starting structures in PBEsol, corrected for its size, and set against HSE06's band edges, with the energies of the states that are stable or nearly so from a larger supercell of 128 atoms at four k-points", "program": "VASP 6.6.1 for the supercells and the alignment of the band edges, and our DFT code for the host's permittivities, gap in HSE06 and competing phases, with our own scripts for the search, the relaxations and the size correction", "known_error": "As it's run here, against 16 measured levels of s and p elements on a site (12 in Si or Ge), this method was 0.09 eV off on average, or 7% of the gap (34% at worst), where guessing mid-gap is 31% off. That passed our mark. It gave no value for 2 more. For impurities of all sorts it missed our pass mark in Ge, since it lacked over a fifth of the levels and it often mistook the change from one guest to another: 29 levels were 24% of the gap off on average, and mostly too high. The tests of the method as it's run here weren't blind: the calculation, and our rules for which values count, were refined after results on those cases had been seen, though nothing was fitted to them. Formation energies were checked only for 8 interstitial 3d metals in Si, and were 0.43 eV (16%) from measured ones on average, and mostly too low.", "formation_energies": "They are VASP's, all lowered by 0.01 eV, which is our DFT code's difference from it on single points at a charge of −2, each with its own elements. That is because VASP's PAW files here are lighter."}, "values": {"host_band_gap_in_HSE06_eV": 0.8, "stable_charges": [4, 0, -1, -2], "further_charges_may_be_stable": true, "transition_levels": [{"charges": "+4/0", "above_valence_band_eV": 0.32, "below_conduction_band_eV": 0.48}, {"charges": "0/-1", "above_valence_band_eV": 0.36, "below_conduction_band_eV": 0.44}, {"charges": "-1/-2", "above_valence_band_eV": 0.38, "below_conduction_band_eV": 0.43}], "formation_energy_with_fermi_level_at_valence_band_top_eV": {"+4": 0.7, "+2": 1.49, "+1": 1.95, "0": 2.0, "-1": 2.36, "-2": 2.73}, "formation_energy_with_fermi_level_in_mid_gap_eV": 1.93, "growth_for_these_energies": {"favours_the_defect": "most", "chemical_potentials_from_elements_at_0_K_eV": {"Sn": 0.0, "S": -1.34}, "in_equilibrium_with": ["elemental Pb", "elemental Sn"]}, "unpaired_electrons": {"+4": 0, "0": null, "-1": 1, "-2": 0}}, "bader_charges": {"method": "Bader's partition of r²SCAN+rVV10's density in our DFT code, on VASP's structures and spins, in units of e. They are usually much smaller than formal charges.", "by_the_cell's_charge": {"+4": {"guest": 0.88, "atom_that_it_replaces": -1.06, "nearest_neighbours": [{"element": "Pb", "count": 3, "mean_charge": 0.96, "in_the_perfect_crystal": 1.06}, {"element": "S", "count": 3, "mean_charge": -1.0, "in_the_perfect_crystal": -1.06}]}, "0": {"guest": -0.3, "atom_that_it_replaces": -1.06, "nearest_neighbours": [{"element": "Pb", "count": 6, "mean_charge": 0.9, "in_the_perfect_crystal": 1.06}]}, "−1": {"guest": -0.51, "atom_that_it_replaces": -1.06, "nearest_neighbours": [{"element": "Pb", "count": 6, "mean_charge": 0.85, "in_the_perfect_crystal": 1.06}]}, "−2": {"guest": -0.65, "atom_that_it_replaces": -1.06, "nearest_neighbours": [{"element": "Pb", "count": 6, "mean_charge": 0.82, "in_the_perfect_crystal": 1.06}]}}}, "second_code": {"method": "Our DFT code repeated the stable states in r²SCAN+rVV10 as single points on VASP's structures and spins, with its own PAW files and its own energies of the elements. It then searched each for a lower electronic state, with the spin free and the atoms held. The structures, the band edges, any change in a larger supercell and any hydrogen-like estimate are taken from the first calculation, so those aren't checked.", "levels_above_valence_band": {"(+4/0)": {"VASP_eV": 0.32, "dft_eV": 0.33, "difference_as_percent_of_the_gap": 0.7}, "(0/−1)": {"VASP_eV": 0.36, "dft_eV": 0.35, "difference_as_percent_of_the_gap": -1.0}, "(−1/−2)": {"VASP_eV": 0.38, "dft_eV": 0.37, "difference_as_percent_of_the_gap": -0.9}}, "formation_energy_from_the_elements_in_mid_gap": {"VASP_eV": 3.27, "dft_eV": 3.27, "difference_as_percent": -0.2}, "search_by_charge": {"+4": "It found no state more than 0.05 eV lower.", "0": "It found no state more than 0.05 eV lower.", "−1": "It found no state more than 0.05 eV lower.", "−2": "It found no state more than 0.05 eV lower."}}}, "HSE06": {"method": {"name": "HSE06 supercell at one k-point, with the atoms relaxed from where r²SCAN+rVV10 left them after a search in PBEsol, and corrected for its size, with r²SCAN+rVV10's changes of energy in a larger supercell of 128 atoms at four k-points", "program": "Our DFT code, after the semilocal runs in VASP 6.6.1, with our own scripts for the search, the relaxations and the size correction", "known_error": "As it's run here, against 18 measured levels of s and p elements on a site (13 in Si or Ge), this method was 0.08 eV off on average, or 9% of the gap (36% at worst), and mostly too high, where guessing mid-gap is 32% off. That passed our mark. For impurities of all sorts it missed our pass mark in Ge, since it lacked over a fifth of the levels and it often mistook the change from one guest to another: 30 levels were 24% of the gap off on average, and mostly too high. The tests of the method as it's run here weren't blind: the calculation, and our rules for which values count, were refined after results on those cases had been seen, though nothing was fitted to them."}, "values": {"host_band_gap_eV": 0.8, "stable_charges": [4, -2], "further_charges_may_be_stable": true, "transition_levels": [{"charges": "+4/-2", "above_valence_band_eV": 0.39, "below_conduction_band_eV": 0.42}]}}, "DD-RSH-CAM": {"method": {"name": "DD-RSH-CAM supercell at one k-point, with the atoms relaxed from where r²SCAN+rVV10 left them after a search in PBEsol, and corrected for its size, with r²SCAN+rVV10's changes of energy in a larger supercell of 128 atoms at four k-points", "program": "Our DFT code, after the semilocal runs in VASP 6.6.1, with our own scripts for the search, the relaxations and the size correction", "known_error": "As it's run here, against 16 measured levels of s and p elements on a site (13 in Si or Ge), this method was 0.10 eV off on average, or 10% of the gap (42% at worst), and mostly too high, where guessing mid-gap is 31% off. That passed our mark. It gave no value for 2 more. For impurities of all sorts it missed our pass mark in Ge, since it lacked over a fifth of the levels and it often mistook the change from one guest to another: 30 levels were 23% of the gap off on average, and mostly too high. The tests of the method as it's run here weren't blind: the calculation, and our rules for which values count, were refined after results on those cases had been seen, though nothing was fitted to them."}, "values": {"host_band_gap_eV": 0.59, "stable_charges": [4, -2], "further_charges_may_be_stable": true, "transition_levels": [{"charges": "+4/-2", "above_valence_band_eV": 0.26, "below_conduction_band_eV": 0.32}]}}}, "formation_energy_from_the_elements_in_mid_gap": {"about": "The guest comes from its element at 0 K, and any atom that it replaces returns to its own, so no compound limits their chemical potentials. The Fermi level is in the middle of HSE06's gap, and each method has its own lowest charge there. The elements have r²SCAN's structures and magnetic orders in each method, but for weak moments and moves worth under 0.05 eV, and any change that r²SCAN found in a larger supercell is added in each. Unless it's noted otherwise, the r²SCAN and rev-vdW-DF2 values are VASP's, shifted by our DFT code's difference from it on single points in r²SCAN. The HSE06 value comes from the same code and supercells as its levels, with no dispersion forces. The rev-vdW-DF2 value comes from single points in VASP on r²SCAN's structures and spins, at each charge within 0.5 eV of the lowest in r²SCAN. HSE06's and rev-vdW-DF2's formation energies haven't been checked against measurements.", "r²SCAN+rVV10": {"program": "VASP, shifted towards our DFT code", "charge": -2, "energy_eV": 3.27}, "HSE06": {"program": "our DFT code", "charge": -2, "energy_eV": 3.27, "by_charge_with_fermi_level_at_valence_band_top_eV": {"+4": 1.75, "−2": 4.07}}, "rev-vdW-DF2": {"program": "VASP, shifted towards our DFT code", "charge": -2, "energy_eV": 2.97}, "agreement": {"on_the_sign": "they agree", "spread_eV": 0.3, "spread_as_percent_of_the_mean_size": 9}}, "explaining_quantities": {"about": "These are for the first supercell, and the charges that came out stable, except those whose energy is only an estimate. Each functional relaxes from the last one's structure, and stops once it's predicted to gain under 8 meV more (16 in r²SCAN, after its first step), so distances may be a few hundredths of an Å off its own minimum, or still the last one's. One k-point can split bonds that should be equal, by as much as 6% for a soft centre in a narrow gap, and so a splitting of that size doesn't show a real distortion. A guest's move off its site may be false too. Orbitals are Kohn–Sham ones at the supercell's one k-point, which misses the band edges, and count from that functional's own valence-band top with no correction for the cell's charge, so they aren't transition levels. The nearest atoms needn't all be bonded.", "host_band_edges_on_r²SCAN+rVV10's_structure_with_the_mean_potentials_aligned": {"r²SCAN+rVV10": {"valence_band_top_eV": 0.0, "conduction_band_bottom_eV": 0.6}, "HSE06": {"valence_band_top_eV": -0.15, "conduction_band_bottom_eV": 0.66}}, "host_static_permittivity_in_r²SCAN_principal_values": [217.1, 217.1, 217.1], "r²SCAN+rVV10": {"moments_and_shares": "within VASP's atomic spheres", "nearest_atoms_of_the_replaced_atom_Å": {"Pb": [2.97, 2.97, 2.97, 2.97, 2.97, 2.97]}, "by_charge": {"+4": {"nearest_atoms_Å": {"S": [2.56, 2.59, 2.6], "Pb": [3.01, 3.01, 3.09]}, "guest_off_its_site_Å": 2.11, "largest_move_of_a_host_atom_Å": 0.61, "the_cell's_moment_μB": 0, "highest_filled_orbital": {"eV": -0.51, "percent_on_the_guest": 1}, "lowest_empty_orbital": {"eV": 0.62}}, "0": {"is_settled": false, "nearest_atoms_Å": {"Pb": [3.01, 3.01, 3.07, 3.08, 3.08, 3.08]}, "guest_off_its_site_Å": 0.0, "largest_move_of_a_host_atom_Å": 0.11, "the_cell's_moment_μB": 2, "moment_on_the_guest_μB": 0.42, "highest_filled_orbital": {"eV": 0.07, "percent_on_the_guest": 20}, "lowest_empty_orbital": {"eV": 0.42, "percent_on_the_guest": 34}}, "-1": {"nearest_atoms_Å": {"Pb": [2.97, 2.97, 2.98, 2.98, 2.99, 2.99]}, "guest_off_its_site_Å": 0.0, "largest_move_of_a_host_atom_Å": 0.09, "the_cell's_moment_μB": 1, "moment_on_the_guest_μB": 0.16, "highest_filled_orbital": {"eV": 0.13, "percent_on_the_guest": 18}, "lowest_empty_orbital": {"eV": 0.44, "percent_on_the_guest": 20}}, "-2": {"nearest_atoms_Å": {"Pb": [2.96, 2.96, 2.96, 2.96, 2.97, 2.97]}, "guest_off_its_site_Å": 0.01, "largest_move_of_a_host_atom_Å": 0.08, "the_cell's_moment_μB": 0, "highest_filled_orbital": {"eV": 0.28, "percent_on_the_guest": 19}, "lowest_empty_orbital": {"eV": 0.94, "percent_on_the_guest": 1}}}}, "HSE06": {"moments_and_shares": "Hirshfeld's and Voronoi's, in our DFT code", "nearest_atoms_of_the_replaced_atom_Å": {"Pb": [2.97, 2.97, 2.97, 2.97, 2.97, 2.97]}, "by_charge": {"+4": {"nearest_atoms_Å": {"S": [2.56, 2.59, 2.59], "Pb": [3.0, 3.02, 3.08]}, "guest_off_its_site_Å": 2.13, "largest_move_of_a_host_atom_Å": 0.6, "the_cell's_moment_μB": 0, "highest_filled_orbital": {"eV": -0.56, "percent_on_the_guest": 0}, "lowest_empty_orbital": {"eV": 0.91, "percent_on_the_guest": 8}}, "-2": {"nearest_atoms_Å": {"Pb": [2.95, 2.96, 2.96, 2.96, 2.96, 2.96]}, "guest_off_its_site_Å": 0.0, "largest_move_of_a_host_atom_Å": 0.07, "the_cell's_moment_μB": 0, "highest_filled_orbital": {"eV": 0.29, "percent_on_the_guest": 19}, "lowest_empty_orbital": {"eV": 1.16, "percent_on_the_guest": 1}}}}, "DD-RSH-CAM": {"moments_and_shares": "Hirshfeld's and Voronoi's, in our DFT code", "nearest_atoms_of_the_replaced_atom_Å": {"Pb": [2.97, 2.97, 2.97, 2.97, 2.97, 2.97]}, "by_charge": {"+4": {"nearest_atoms_Å": {"S": [2.55, 2.59, 2.59], "Pb": [3.01, 3.01, 3.1]}, "guest_off_its_site_Å": 2.13, "largest_move_of_a_host_atom_Å": 0.61, "the_cell's_moment_μB": 0, "highest_filled_orbital": {"eV": -0.6, "percent_on_the_guest": 1}, "lowest_empty_orbital": {"eV": 0.74, "percent_on_the_guest": 8}}, "-2": {"nearest_atoms_Å": {"Pb": [2.96, 2.96, 2.96, 2.97, 2.97, 2.97]}, "guest_off_its_site_Å": 0.01, "largest_move_of_a_host_atom_Å": 0.07, "the_cell's_moment_μB": 0, "highest_filled_orbital": {"eV": 0.2, "percent_on_the_guest": 18}, "lowest_empty_orbital": {"eV": 0.97, "percent_on_the_guest": 2}}}}}, "structure": {"host": {"relaxed_in": "r²SCAN+rVV10", "relaxed_by": "our DFT code", "cell": {"a": 5.942}, "sites": [["Pb", "4a", 0, 0, 0], ["S", "4b", 0.5, 0.5, 0.5]], "starting_structure": "a measured one from the Crystallography Open Database"}, "defect_in_r²SCAN+rVV10": {"supercell_vectors_Å": [[8.913, 0.0, -8.913], [0.0, 8.913, -8.913], [8.913, 8.913, 0.0]], "the_16_nearest_atoms_from_the_guest_by_charge_Å": {"+4": [["S", 1.7, -0.92, -1.68], ["S", -1.1, 1.73, -1.59], ["S", 1.59, 1.74, 1.1], ["Pb", -1.59, -1.45, -2.1], ["Pb", 2.12, -1.42, 1.59], ["Pb", -1.51, 2.2, 1.55], ["Pb", 1.93, 2.04, -1.89], ["Pb", -1.28, -4.17, 1.32], ["Pb", -4.26, -1.19, 1.3], ["Pb", -1.28, -1.19, 4.28], ["S", 1.74, -4.16, 1.28], ["S", -1.28, -4.18, -1.73], ["S", -4.27, -1.15, -1.75], ["S", 1.76, -1.15, 4.28], ["Pb", 1.76, -4.09, -1.72], ["S", -4.27, 1.86, 1.25]], "0, not settled": [["Pb", -0.01, 3.01, -0.01], ["Pb", 0.0, -3.01, 0.0], ["Pb", 3.07, -0.01, 0.01], ["Pb", 0.01, -0.01, 3.08], ["Pb", -3.08, 0.0, -0.02], ["Pb", -0.02, 0.0, -3.08], ["S", 2.97, 0.0, -2.96], ["S", -2.97, 0.0, 2.97], ["S", 0.0, 2.97, -3.0], ["S", -3.0, 2.97, 0.0], ["S", -3.0, -2.97, 0.0], ["S", 0.0, -2.97, -3.0], ["S", 3.0, -2.97, 0.01], ["S", 3.0, 2.97, 0.01], ["S", 0.0, -2.97, 3.0], ["S", 0.0, 2.97, 3.01]], "-1": [["Pb", -0.01, -2.97, -0.01], ["Pb", -0.02, 2.97, -0.02], ["Pb", 2.98, -0.01, -0.08], ["Pb", -0.07, -0.01, 2.98], ["Pb", 0.03, 0.0, -2.99], ["Pb", -2.99, 0.0, 0.04], ["S", 2.98, 0.0, -2.97], ["S", -2.97, 0.01, 2.99], ["S", -3.01, -2.98, 0.02], ["S", -3.0, 2.98, 0.01], ["S", 0.01, 2.98, -3.0], ["S", 0.01, -2.99, -3.0], ["S", 3.01, -2.98, 0.0], ["S", -3.01, 0.0, -2.99], ["S", 0.0, -2.98, 3.02], ["S", 3.02, 2.99, 0.0]], "-2": [["Pb", 2.96, 0.0, -0.04], ["Pb", -0.04, 0.0, 2.96], ["Pb", -2.96, 0.0, 0.02], ["Pb", 0.02, 0.0, -2.96], ["Pb", -0.01, 2.97, -0.01], ["Pb", 0.0, -2.97, 0.0], ["S", 2.99, 0.0, 2.99], ["S", -2.99, 0.01, -2.99], ["S", -3.01, -2.99, 0.03], ["S", 0.02, -3.0, -3.01], ["S", 3.01, 3.0, -0.03], ["S", -0.03, 3.0, 3.01], ["S", -0.02, -3.0, 3.02], ["S", 0.02, 3.0, -3.02], ["S", 3.02, -3.0, -0.02], ["S", -3.02, 3.0, 0.02]]}}}, "notes": {"on all the methods": ["Charges from +4 to −2 were calculated, in a supercell of 54 atoms whose images lie 12.6 Å apart. There, at one mean-value k-point, away from Γ, VASP relaxed 65 defect structures with PBEsol, and then, with r²SCAN+rVV10, the best at each charge that the defect held. A relaxation stops, often at its first step in the second functional, once it is predicted to gain under 4 meV more in the first or 8 meV in the second (16 after its first step), and that gain is counted. One that runs out of steps may have up to 50 meV left. The size correction (after Kumagai and Oba) uses a static permittivity of over 200. Of the structures in PBEsol, 32 began from random distortions, at charges of +4, +2, +1, 0, −1 and −2. Where PBEsol left other forms near the best there, the lowest few were relaxed in r²SCAN+rVV10 too. Last, six in PBEsol began from the best structure of a nearby charge. That stage found no clearly lower state that is counted. Since the first supercell's size can decide between close structures, two more of them, at a charge of +2, were relaxed in r²SCAN+rVV10 in a larger one too. No clearly lower state came of that.", "No charge more positive than +4 was calculated, though it may reach one, so a level may be missing, and the formation energy too high.", "At a charge of +4 it has moved so far that it is really an interstitial beside a vacancy.", "Only the nearest neighbours are listed, so longer bonds may be left out.", "Every value leaves out spin–orbit coupling, which in r²SCAN+rVV10 narrows the host's gap by 0.48 eV (82%).", "The host was relaxed with its symmetry kept. On a coarser k-mesh that both codes took, VASP's gap with the supercell's PAW files differs from our DFT code's in HSE06 by +0.011 eV (+1.4%), and in DD-RSH-CAM by +0.051 eV (+8.7%). The conduction-band bottom is set by our DFT code's gap, so depths below it from VASP's cells would change by as much against VASP's own.", "DD-RSH-CAM's share of exact exchange comes from the electronic permittivity in r²SCAN, and wasn't made self-consistent. Fitted to the screening in the random-phase approximation on r²SCAN's bands, its inverse range is 1.22 Å⁻¹.", "Spin–orbit coupling closes the host's gap in r²SCAN, or nearly does, and may invert its bands, so that gap's change may understate how far the edges move.", "The search can still miss a lower structure. In 91 settled defects of a random sample, twelve further random starting structures at each charge that they held lowered the least energy at some Fermi level by over 0.1 eV in 11, in r²SCAN's first supercell. The median of those falls was 0.4 eV (17% of the gap), and the largest 1.9 eV. Counting unstable charges too, 27 of 424 states fell by over 0.1 eV. This record's values include no such further random structures.", "To scale any error here, 0.1 eV is 12% of this crystal's gap in HSE06. The tests and other runs of ours that the methods' notes cite mostly used earlier builds of the programs."], "on r²SCAN+rVV10": ["Aligned by the mean electrostatic potential, HSE06's valence-band top lies 0.15 eV below r²SCAN+rVV10's, and its conduction-band bottom 0.06 eV above r²SCAN+rVV10's, whose gap is 0.60 eV with the supercell's settings. Unless it is said below, a deep level stays put while those edges move, so its depth changes by that edge's shift.", "With r²SCAN+rVV10, VASP also relaxed the states that are stable or nearly so in a larger supercell, of 128 atoms whose images lie 16.8 Å apart, and corrected them likewise. That changed their energies by −0.01 eV at +4, +0.29 eV at +2, +0.28 eV at +1, +0.16 eV at 0, +0.09 eV at −1 and −0.10 eV at −2. In that cell they and the perfect crystal were last relaxed with four k-points in place of one, which by itself changed their energies by up to 0.08 eV, except that a state with a trapped or a widely spread carrier kept one, and takes that change from a state without it. The results include those changes, while the structures and the relaxation that follows a capture are the first cell's. Any other charge takes the change of the nearest one that was repeated. Counting from the valence-band top, the first cell alone gave (+4/+2) at 0.25 eV; (+2/0) at 0.31 eV; (0/−1) at 0.44 eV; (−1/−2) at 0.56 eV. A still larger cell might move (−1/−2) by up to as much again, either way.", "The level (+4/0) takes more than one electron at once (negative U), and there the charge +3 lies 0.47 eV higher by a hydrogen-like estimate, +2 lies 0.14 eV higher and +1 lies 0.28 eV higher.", "At a charge of −2, it has 6 Pb at 2.96 Å, where S had 6 Pb at 2.97 Å. At a charge of −1, with one unpaired electron, it has 6 Pb at 2.98 Å, where S had 6 Pb at 2.97 Å. At a charge of 0, with two unpaired electrons and 36% of the atoms' spin on one Sn, it has 6 Pb at 3.01 to 3.08 Å, where S had 6 Pb at 2.97 Å. At a charge of +4, it has 3 S at 2.56 to 2.60 Å and 3 Pb at 3.01 to 3.09 Å, where S had 6 Pb at 2.97 Å (of which 3 Pb are now 4.55 to 4.62 Å away), and lies 2.1 Å off the site.", "At a charge of +2 it or the atoms near it can rearrange, but the best such structure that was found misses being stable by 0.14 eV where it comes nearest: it has 2 S at 2.57 Å and 1 Pb at 2.86 Å, where S had 6 Pb at 2.97 Å (of which 5 Pb are now 3.23 to 4.57 Å away), and lies 1.8 Å off the site, and one Pb atom has moved 1.4 Å away from the defect's site.", "At a charge of −1 the defect can capture an electron from the conduction-band bottom, which frees 0.43 eV. The atoms then move, by 2.1 amu^½ Å in mass-weighted distance, and give 0.14 eV to phonons. Of that relaxation, 0.08 eV is the correction for the cell's size, mostly for the ions' polarisation beyond it. The motion and its forces are only those within the cell. They relax too little within the cell for the phonons' energy to be told from noise. Any error in HSE06's gap passes into these energies. In our tests of an earlier version of this method in GaN, emission peaks were 0.15 to 0.9 eV too low, or 4 to 26% of its gap. In r²SCAN+rVV10 a larger supercell with four k-points makes the relaxation energy 43% higher. Neither cell's value is known to be right. This capture's own is the first cell's, so it and the distance, Huang–Rhys factor, barrier and emission that go with it can't be trusted. The zero-phonon line doesn't depend on it.", "The spin isn't settled, since in the first supercell, with no unpaired electrons the charge of 0 lies only about 0.04 eV higher than with two. No sure result came of the search for a distortion that traps a hole at a charge of −2, so a lower state at a charge of −1 may have been missed.", "The charge −1 is stable by only 0.01 eV, which is within this method's error, so it may not be stable at all.", "The chemical potentials rest on energies at 0 K in r²SCAN+rVV10, by our DFT code, of the elements, the host and any competing phases, each relaxed within its symmetry and searched for lower magnetic states in small cells. Those phases were picked from lists of known and predicted crystals by earlier calculations and learned potentials' estimates, so one may have been missed. Unmeasured cells that seem to be only the host with a little of the guest weren't counted."], "on HSE06": ["Our DFT code then relaxed the perfect cell and eight of the defect's structures in HSE06, on the same lattice but without dispersion forces. The perfect cell's atoms hardly moved. The valence-band top is the perfect cell's highest level, moved by HSE06's step from its k-point to the true top, and the gap of 0.8 eV is HSE06's by our DFT code.", "At each structure's end our DFT code searched for a lower electronic state, with the net spin free. The atoms were held in that search, so it can miss a state that is lower only once they have moved. For the states that count it found none more than 0.03 eV lower.", "With r²SCAN+rVV10, VASP also relaxed the states that are stable or nearly so in a larger supercell, of 128 atoms whose images lie 16.8 Å apart, and corrected them likewise. That changed their energies by −0.01 eV at +4, +0.29 eV at +2, +0.28 eV at +1, +0.16 eV at 0, +0.09 eV at −1 and −0.10 eV at −2. In that cell they and the perfect crystal were last relaxed with four k-points in place of one, which by itself changed their energies by up to 0.08 eV, except that a state with a trapped or a widely spread carrier kept one, and takes that change from a state without it. HSE06 wasn't run in that cell, and its energies at those charges are given the same changes. A still larger cell might move a level by up to as much again, either way. Any other charge takes the change of the nearest one that was repeated.", "As the Fermi level rises through the gap, the defect's charge goes from +4 to −2. (+4/−2) lies 0.39 eV above the valence-band top and 0.42 eV below the conduction-band bottom. It takes more than one electron at once (negative U), and there the charge +3 lies 0.40 eV higher by a hydrogen-like estimate, +2 lies 0.09 eV higher, +1 lies 0.27 eV higher, 0 lies 0.07 eV higher and −1 lies 0.04 eV higher.", "Counting from the valence-band top, the study from r²SCAN+rVV10's energies, in the same gap, has (+4/0) at 0.32 eV; (0/−1) at 0.36 eV; (−1/−2) at 0.38 eV.", "At a charge of −2, it has 6 Pb at 2.96 Å, where S had 6 Pb at 2.97 Å. At a charge of +4, it has 3 S at 2.56 to 2.59 Å and 3 Pb at 3.00 to 3.08 Å, where S had 6 Pb at 2.97 Å (of which 3 Pb are now 4.59 to 4.66 Å away), and lies 2.1 Å off the site.", "At a charge of +2 it can rearrange, but the best such structure that was found misses being stable by 0.09 eV where it comes nearest: it has 2 S at 2.55 Å and 1 Pb at 2.85 Å, where S had 6 Pb at 2.97 Å (of which 5 Pb are now 3.22 to 4.62 Å away), and lies 1.8 Å off the site, and one Pb atom has moved 1.4 Å away from the defect's site.", "The defect's own relaxation in HSE06 gained 0.03 eV at +4, 0.02 eV at +2, 0.01 eV at +1, 0.01 eV at 0, 0.01 eV at −1 and 0.00 eV at −2.", "The following capture's numbers are only for information, and aren't settled, since one of its two states isn't counted as stable. At a charge of −1 the defect can capture an electron from the conduction-band bottom, which frees 0.45 eV. The atoms then move, by 2.6 amu^½ Å in mass-weighted distance, and give 0.19 eV to phonons, so the emission peaks at 0.27 eV. Of that relaxation, 0.09 eV is the correction for the cell's size, mostly for the ions' polarisation beyond it. The motion and its forces are only those within the cell. By the forces that set off that motion, the phonons' mean energy is 16 meV, and so the Huang–Rhys factor is 12. That makes the band 0.13 eV wide at half its height in the cold, and 0.24 eV at 300 K. The two states' parabolas cross 0.09 eV up, which is the classical barrier to capture without light. Any error in HSE06's gap passes into these energies. This capture is at the level (−1/−2), 0.35 eV above the valence-band top and 0.45 eV below the conduction-band bottom. That isn't among the levels above, since the state at a charge of −1 misses being stable by 0.04 eV where it comes nearest. In that state, with one unpaired electron, it has 6 Pb at 2.99 to 3.02 Å, where S had 6 Pb at 2.97 Å.", "No sure result came of the search for a distortion that traps a hole at a charge of −2, so a lower state at a charge of −1 may have been missed."], "on DD-RSH-CAM": ["Our DFT code then relaxed the perfect cell and eight of the defect's structures in DD-RSH-CAM, on the same lattice but without dispersion forces. The perfect cell's atoms hardly moved. The valence-band top is the perfect cell's highest level, moved by DD-RSH-CAM's step from its k-point to the true top, and the gap of 0.6 eV is DD-RSH-CAM's by our DFT code. DD-RSH-CAM's share of exact exchange falls from 100% at short range to 7% at long range, which is the inverse of the crystal's electronic permittivity, and is half way between at 0.4 Å.", "At each structure's end our DFT code searched for a lower electronic state, with the net spin free. The atoms were held in that search, so it can miss a state that is lower only once they have moved. For the states that count it found none more than 0.03 eV lower.", "With r²SCAN+rVV10, VASP also relaxed the states that are stable or nearly so in a larger supercell, of 128 atoms whose images lie 16.8 Å apart, and corrected them likewise. That changed their energies by −0.01 eV at +4, +0.29 eV at +2, +0.28 eV at +1, +0.16 eV at 0, +0.09 eV at −1 and −0.10 eV at −2. In that cell they and the perfect crystal were last relaxed with four k-points in place of one, which by itself changed their energies by up to 0.08 eV, except that a state with a trapped or a widely spread carrier kept one, and takes that change from a state without it. DD-RSH-CAM wasn't run in that cell, and its energies at those charges are given the same changes. A still larger cell might move a level by up to as much again, either way. Any other charge takes the change of the nearest one that was repeated.", "As the Fermi level rises through the gap, the defect's charge goes from +4 to −2. (+4/−2) lies 0.26 eV above the valence-band top and 0.32 eV below the conduction-band bottom. It takes more than one electron at once (negative U), and there the charge +3 lies 0.31 eV higher by a hydrogen-like estimate, +2 lies 0.07 eV higher, +1 lies 0.16 eV higher, 0 lies 0.03 eV higher and −1 lies 0.01 eV higher.", "Counting from the valence-band top, the study from r²SCAN+rVV10's energies, in HSE06's gap of 0.8 eV, has (+4/0) at 0.32 eV; (0/−1) at 0.36 eV; (−1/−2) at 0.38 eV. That puts (+4/0) 0.48 eV, (0/−1) 0.44 eV and (−1/−2) 0.43 eV below HSE06's conduction-band bottom.", "At a charge of −2, it has 6 Pb at 2.97 Å, where S had 6 Pb at 2.97 Å. At a charge of +4, it has 3 S at 2.55 to 2.59 Å and 3 Pb at 3.01 to 3.10 Å, where S had 6 Pb at 2.97 Å (of which 3 Pb are now 4.59 to 4.67 Å away), and lies 2.1 Å off the site.", "At a charge of +2 it can rearrange, but the best such structure that was found misses being stable by 0.07 eV where it comes nearest: it has 2 S at 2.56 Å and 1 Pb at 2.86 Å, where S had 6 Pb at 2.97 Å (of which 5 Pb are now 3.22 to 4.57 Å away), and lies 1.8 Å off the site, and one Pb atom has moved 1.4 Å away from the defect's site.", "The defect's own relaxation in DD-RSH-CAM gained 0.02 eV at +4, 0.01 eV at +2, 0.00 eV at +1, 0.02 eV at 0, 0.02 eV at −1 and 0.01 eV at −2.", "The following capture's numbers are only for information, and aren't settled, since one of its two states isn't counted as stable. At a charge of −1 the defect can capture an electron from the conduction-band bottom, which frees 0.33 eV. The atoms then move, by 2.6 amu^½ Å in mass-weighted distance, and give 0.18 eV to phonons, so the emission peaks at 0.15 eV. Of that relaxation, 0.09 eV is the correction for the cell's size, mostly for the ions' polarisation beyond it. The motion and its forces are only those within the cell. By the forces that set off that motion, the phonons' mean energy is 15 meV, and so the Huang–Rhys factor is 12. That makes the band 0.12 eV wide at half its height in the cold, and 0.23 eV at 300 K. The two states' parabolas cross 0.03 eV up, which is the classical barrier to capture without light. Any error in DD-RSH-CAM's gap passes into these energies. This capture is at the level (−1/−2), 0.26 eV above the valence-band top and 0.33 eV below the conduction-band bottom. That isn't among the levels above, since the state at a charge of −1 misses being stable by 0.01 eV where it comes nearest. In that state, with one unpaired electron, it has 6 Pb at 2.99 to 3.02 Å, where S had 6 Pb at 2.97 Å.", "That near the valence-band top, and at so high a charge, (+4/−2) may not lie in the gap at all, given the error of the correction for the cell's size. No sure result came of the search for a distortion that traps a hole at a charge of −2, so a lower state at a charge of −1 may have been missed."]}, "run_times": ["HSE06 single point, with a search for lower states, in our DFT code, 2 runs (54 atoms): 71 to 236 s each on 8 vCPUs (AMD EPYC).", "HSE06 relaxation, with a search for lower states, in our DFT code, 9 runs (54 atoms): 85 to 1,042 s each on 8 vCPUs (AMD EPYC, Intel Xeon).", "HSE06 band edges of the host in our DFT code (2 atoms): 5 s on 16 vCPUs (AMD EPYC).", "DD-RSH-CAM single point, with a search for lower states, in our DFT code, 2 runs (54 atoms): 81 to 211 s each on 8 vCPUs (AMD EPYC).", "DD-RSH-CAM relaxation, with a search for lower states, in our DFT code, 9 runs (54 atoms): 161 to 3,102 s each on 8 vCPUs (AMD EPYC, Intel Xeon).", "DD-RSH-CAM band edges of the host in our DFT code (2 atoms): 6 s on 16 vCPUs (AMD EPYC).", "HSE06 single point of a reference in our DFT code, 2 runs (2 to 32 atoms): 12 to 44 s each on 8 vCPUs (AMD EPYC).", "r²SCAN+rVV10 single point, with a search for lower states, in our DFT code, 5 runs (54 atoms): 29 to 151 s each on 8 vCPUs (AMD EPYC, Intel Xeon).", "r²SCAN+rVV10 single point of a reference in our DFT code, 2 runs (2 to 32 atoms): 3 to 5 s each on 8 vCPUs (AMD EPYC)."]}